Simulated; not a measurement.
{"formula": "Mg2PN3", "space_group": "Cmc2_1", "property": "quasiparticle band gap", "method": {"name": "G₀W₀ from r²SCAN, without phonons or spin–orbit coupling", "program": "dft", "known_error": "In our tests on 44 semiconductors without heavy atoms, none an oxide, G₀W₀ from r²SCAN missed the measured band gap by 0.15 eV on average, and was more often too wide."}, "notes": ["Excitons absorb light below this gap: by some tens of meV in a covalent semiconductor, by up to several tenths of an eV in an oxide, and by 1 to 4 eV where molecular ions or separate groups, such as NO₂⁻ or VO₄³⁻, hold them.", "The DFT code gives the quasiparticle levels, and our own scripts extrapolate them in plane waves and k-points and interpolate them onto a denser mesh of k-points.", "Coordinates of k are in the reciprocal axes of the conventional cell."], "structure": {"cell": {"a": 9.724, "b": 5.653, "c": 4.707}, "sites": [["Mg", "8b", 0.1633, 0.1662, 0], ["P", "4a", 0, 0.338, 0.4778], ["N", "4a", 0, 0.3901, 0.1233], ["N", "8b", 0.1405, 0.1969, 0.5496]], "relaxed_in": "r²SCAN", "starting_structure": "a calculated one from the Materials Project"}, "values": {"band_gap_eV": 5.83, "gap_type": "indirect", "valence_top_at": "zone-boundary point k = (0, 0, 0.5)", "conduction_bottom_at": "Γ", "least_direct_gap_eV": 6.6, "least_direct_gap_at": "near k = (1, 0.26, 0.26)", "numerical_error_eV": 0.06, "quasiparticle_weight_at_valence_top": 0.8, "quasiparticle_weight_at_conduction_bottom": 0.83, "gap_between_the_same_states_in_r²SCAN_eV": 4.3, "gap_between_the_same_states_with_bare_exchange_eV": 12.4}, "measured": ["Measured: band gap 5.0 eV (powder, diffuse reflectance).", "Measured: band gap 5.3 eV (powder, N K-edge X-ray emission and absorption spectroscopy).", "Measured: optical gap 5.0 eV (at an unstated temperature, by diffuse reflectance spectroscopy)."], "ground_state": {"method": "r²SCAN", "program": "dft", "energy_above_hull_meV_per_atom": 0, "band_gap_eV": 4.3, "magnetic_order": "none"}, "notes_on_the_results": {"notes": ["On 48 k-points, with the screening and the empty bands cut off at 100 eV, G₀W₀'s gap is an unconverged 5.49 eV. Extrapolating the mesh, from 32 and 48 points, changes that by −0.01 eV. Extrapolating the basis, by runs with harder PAW files and cutoffs of up to 260 eV on a coarser mesh, and by a remainder that is fitted to higher cutoffs in small cells, changes it by +0.35 eV. The numerical error is about ±0.06 eV, mostly from the basis."]}, "run_times": {"this_property": ["G₀W₀@r²SCAN quasiparticle energies with their ground state, 6 runs (12 atoms): from 25 s (2×2×2 k-mesh, 334 bands, 100 eV screening cutoff) to 12 min (2×2×2 k-mesh, 1,272 bands, 260 eV screening cutoff) on 4 vCPUs, summing to 26 min.", "r²SCAN single point with band energies (12 atoms, 72 k-points, bands at 17 k-points): 5 s on 4 vCPUs (AMD EPYC).", "Together these used 1.8 vCPU-hours."]}}